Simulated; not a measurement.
{"formula": "NiCo2Ti3(PO4)6", "space_group": "R3", "property": "orbital make-up of the electronic states", "method": {"name": "r²SCAN+U (U = 2.4 eV on Ni, 2.3 eV on Co and 1.4 eV on Ti), with Löwdin's projections of the states", "program": "our DFT code", "known_error": "In our tests on eleven compounds of Cr to Ni, VASP's U, which acts on other orbitals than our DFT code's, gave the d states 1 to 9 points more of the valence edge, in one made the lowest empty state another band's, and moved the d states' centre up by up to 0.4 eV and the anion's p down by up to 0.6 in the five where those were compared, while another choice of orbitals often changes a share by 10 to 60% of itself."}, "notes": ["Our DFT code projects the states on free atoms' orbitals, made orthogonal by Löwdin's method, and our own script averages over energy, so counts and shares are approximate.", "A shell's centre is the mean energy of the middle 80% of its filled states, over all its element's atoms, and its marks are the means around their 10% and 90% points. Its count includes its share of the bonds, so a formally empty shell has one too.", "What a shell has below the lowest energy that is counted, as in the 2s bands of N, O and F, is left out, so its count can be short.", "Energies are from the valence-band top, and states are counted down to −12 eV. A shell may have gaps between its marks, so its centre is a mean and needn't be a level. Weight in a distant band can pull a mark far out, and the centre too.", "The U lowers the filled states of the shell that it acts on and raises the empty ones, so these figures depend on its size.", "The shares of the highest filled and the lowest empty state are means over any states that are degenerate with them. Those within 0.3 eV can differ, since a flatter band nearby can outweigh that state.", "The rest of the states lies in shells that aren't named, such as most elements' outer s, or in no orbital, as between the atoms. Most metals' empty p shells aren't projected on, so their neighbours' counts and shares take in part of that weight.", "The remaining notes are on the crystal's structure and ground state.", "In our tests on oxides, the gap in r²SCAN with a U missed measured ones by 0.5 eV on average, and was about as often too wide as too narrow.", "r²SCAN+U can choose the wrong magnetic order, or give one to a crystal that really has none."], "caution": "The crystal's structure or ground state is in some doubt; see the notes after the results.", "values": {"filled_shells": {"Ni 3d": {"electrons_per_atom": 8.2, "centre_eV": -1.63, "lower_mark_eV": -4.7, "upper_mark_eV": -0.1}, "Co 3d": {"electrons_per_atom": 7.1, "centre_eV": -2.8, "lower_mark_eV": -5.4, "upper_mark_eV": -0.8}, "Ti 3d": {"electrons_per_atom": 1.9, "centre_eV": -4.49, "lower_mark_eV": -7.8, "upper_mark_eV": -1.7}, "P 3p": {"electrons_per_atom": 1.0, "centre_eV": -5.64, "lower_mark_eV": -7.0, "upper_mark_eV": -2.6}, "O 2p": {"electrons_per_atom": 5.0, "centre_eV": -3.43, "lower_mark_eV": -7.1, "upper_mark_eV": -0.9}}, "shares_within_0.3_eV_of_the_valence_band_top_percent": {"O 2p": 53, "Ni 3d": 38, "Co 3d": 5, "P 3p": 1, "Ti 3d": 1, "the rest": 2}, "shares_within_0.3_eV_of_the_conduction_band_bottom_percent": {"Ti 3d": 82, "O 2p": 10, "P 3p": 2, "Co 3d": 2, "the rest": 4}, "shares_of_the_highest_filled_state_percent": {"Ni 3d": 50, "O 2p": 46, "P 3p": 1, "Co 3d": 1, "Ti 3d": 1, "the rest": 1}, "shares_of_the_lowest_empty_state_percent": {"Ti 3d": 85, "O 2p": 8, "P 3p": 1, "the rest": 6}, "other_spins_edge_below_the_valence_band_top_eV": 0.11, "other_spins_edge_above_the_conduction_band_bottom_eV": 0.0, "top_and_bottom_have_opposite_spins": false}, "structure": {"cell": {"a": 8.552, "c": 20.526}, "sites": [["Ni", "3a", 0, 0, 0.0014], ["Co", "3a", 0, 0, 0.14], ["Co", "3a", 0, 0, 0.6407], ["Ti", "3a", 0, 0, 0.2847], ["Ti", "3a", 0, 0, 0.497], ["Ti", "3a", 0, 0, 0.7877], ["P", "9b", 0.0005, 0.2944, 0.8945], ["P", "9b", 0.0373, 0.665, 0.0585], ["O", "9b", -0.0018, 0.2022, 0.9558], ["O", "9b", 0.0069, 0.1767, 0.5629], ["O", "9b", 0.0244, 0.8256, 0.4508], ["O", "9b", 0.0241, 0.8327, 0.0699], ["O", "9b", 0.1467, 0.4755, 0.4996], ["O", "9b", 0.1438, 0.6694, 0.9974], ["O", "9b", 0.1712, 0.4834, 0.8844], ["O", "9b", 0.1709, 0.6857, 0.3841]], "relaxed_in": "r²SCAN+U (U = 2.4 eV on Ni, 2.3 eV on Co and 1.4 eV on Ti)", "starting_structure": "a calculated one from the Materials Project"}, "ground_state": {"method": "r²SCAN+U", "program": "our DFT code", "energy_above_hull_meV_per_atom": 18, "magnetic_order": "ferrimagnetic", "kind_of_order_is_decided_in_this_method": false}, "notes_on_the_results": {"notes": ["The remaining notes are on the crystal's structure and ground state.", "The magnetic order is undecided, since the lowest states are too close to rank with confidence.", "The electrons with a U may settle in several states, and this is the lowest that a search found in this cell."]}, "run_times": {"this_property": ["Our DFT code, r²SCAN+U single point with density of states (36 atoms, 4×4×4 k-mesh, 8×8×8 k-mesh for the density of states, spin-polarised): 10 min on 16 vCPUs (AMD EPYC)."]}}